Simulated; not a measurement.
{"formula": "BaRu6O12", "space_group": "P4/n", "property": "vacancy", "of": {"defect": "Ru vacancy", "site": ["Ru", "8g", 0.0817, 0.6037, 0.2502], "charge": 0}, "method": {"name": "r²SCAN supercell, relaxed in a fixed cell", "program": "dft", "known_error": "In 25 pure metals the vacancy's energy was 0.3 eV from the measured one on average and up to 1.1 eV off; no alloy or metallic compound was checked, and of magnetic compounds only two oxides, whose O vacancies were 0.3 and 0.9 eV too high."}, "notes": ["It is in an antiferromagnetic supercell of 76 atoms that repeats every 9.5 Å.", "An element's sites are numbered in the order in which the structure lists them.", "The remaining notes are on the crystal's structure and ground state.", "Without a U, r²SCAN can turn an insulating oxide or halide with moments into a metal.", "r²SCAN can give a metal moments that are too large, or that the real one lacks, and can choose the wrong order."], "caution": "Some of these results are doubtful; see the notes after them.", "structure": {"origin_choice": 2, "cell": {"a": 9.883, "c": 9.452}, "sites": [["Ba", "2c", 0.25, 0.25, 0.1254], ["Ba", "2c", 0.25, 0.25, 0.7055], ["Ru", "8g", 0.0816, 0.6008, 0.9171], ["Ru", "8g", 0.08, 0.6053, 0.5829], ["Ru", "8g", 0.0817, 0.6037, 0.2502], ["O", "8g", 0.0515, 0.4006, 0.2487], ["O", "8g", 0.0517, 0.4008, 0.5843], ["O", "8g", 0.0543, 0.3965, 0.9168], ["O", "8g", 0.0892, 0.7947, 0.9163], ["O", "8g", 0.0906, 0.7969, 0.2503], ["O", "8g", 0.0927, 0.7975, 0.5832]], "relaxed_in": "r²SCAN", "starting_structure": "a calculated one from the Materials Project"}, "values": {"formation_energy_with_its_atom_put_in_its_element_eV": 1.88, "the_same_with_no_atom_moved_eV": 4.24, "element_as": "hcp Ru (space group P6_3/mmc)", "change_of_net_moment_muB": 2.0}, "ground_state": {"method": "r²SCAN", "program": "dft", "energy_above_hull_meV_per_atom": 13, "magnetic_order": "antiferromagnetic"}, "notes_on_the_results": {"notes": ["Of the sites that DFT relaxed, the cheapest is Ru3.", "Relaxing moves the nearest atoms: 6 O by 0.07 to 0.34 Å outwards. The only distance that shortens by 0.4 Å or more, to under 3.6 Å, is Ba–O, from 3.42 to 2.87 Å.", "A learned potential (PET-OMat) gave DFT its first guesses. It finds the crystal itself ready to distort, which may be its own error, so it didn't look for other minima, and one may be lower. From the undistorted crystal, DFT reached the same energy. Also relaxed: Ru1, 0.01 eV higher (its largest move is Ba's 0.38 Å and its shortest new contact is Ba–O at 2.86 Å); Ru2, 0.37 eV higher (its largest move is O's 0.30 Å). Part of that comparison is only on the relaxation's coarser k-points.", "The crystal lies above a mixture that has elemental Ru, so Ru's chemical potential in it may be above the element's, which would raise the energy by as much.", "The remaining notes are on the crystal's structure and ground state.", "The ground state leaves out spin–orbit coupling, which is strong on Ru, and can change or remove the moments, and with them the order and any gap."]}, "run_times": {"this_property": ["The learned potential PET-OMat, relaxations of a supercell with a vacancy (75 atoms, 3 defect positions): 49 s on 16 vCPUs (Intel Xeon).", "r²SCAN relaxation in a fixed cell, 7 runs (3×3×3 k-mesh, spin-polarised): from 4.1 min (76 atoms, 5 steps) to 9.1 min (75 atoms, 10 steps) on 16 vCPUs (AMD EPYC), summing to 45 min.", "r²SCAN single point, 5 runs (spin-polarised): from 62 s (76 atoms, 3×3×3 k-mesh) to 4.7 min (75 atoms, 3×3×3 k-mesh) on 16 vCPUs (AMD EPYC), summing to 17 min.", "r²SCAN single point, 2 runs (75 atoms, 144 k-points, spin-polarised): 9.1 to 9.5 min each on 32 vCPUs (AMD EPYC).", "Together these used 27 vCPU-hours.", "Its runs, timed or not, include those on the perfect crystal, but not any shared ones behind its element's energy."]}}